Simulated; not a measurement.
{"formula": "MnNi5Te", "space_group": "P4/mmm", "property": "electric field gradients and quadrupole couplings", "method": {"name": "r²SCAN", "program": "our DFT code", "known_error": "In our tests on 74 crystals, none a known magnet or with a U, 83 quadrupole couplings lay typically 10% from the measured ones, but small ones can be far off, and in four salts with nearly degenerate d orbitals Fe's Mössbauer splittings were mostly 1.6 to 3 times too large."}, "notes": ["The gradients are for atoms at rest. Vzz is the tensor's principal value of largest size. A coupling is the size of eQVzz/h, for the isotope's tabulated quadrupole moment Q (Stone, IAEA, INDC(NDS)-0833, 2021). A site's number counts its element's sites in the structure's order.", "Spin–orbit coupling is left out, which can move the gradients at and beside Te. In our tests it moved some heavy elements' by next to nothing, and Bi's in Bi₂Se₃ by over half.", "The gradients are those of the magnetic state, whose order, uneven filling of the orbitals or slight distortion can give a site a gradient or an asymmetry that the structure's symmetry forbids. Where it makes a site's atoms differ, the largest is given. An NQR line leaves out the hyperfine field of that order, which would split it.", "The remaining notes are on the crystal's structure and ground state.", "r²SCAN can give a metal moments that are too large, or that the real one lacks, and can choose the wrong order."], "caution": "Some of these results are doubtful; see the notes after them.", "values": {"sites": {"Mn": {"Vzz_1e21_V_per_m2": -0.83, "asymmetry": 0.0, "Vzz_axis": "along c", "isotope": "55Mn", "quadrupole_coupling_size_MHz": 6.59, "highest_NQR_line_MHz": 1.98}, "Ni1": {"Vzz_1e21_V_per_m2": 0.94, "asymmetry": 0.0, "isotope": "61Ni", "quadrupole_coupling_size_MHz": 3.69, "highest_NQR_line_MHz": 1.85}, "Ni2": {"Vzz_1e21_V_per_m2": -2.9, "asymmetry": 0.34, "isotope": "61Ni", "quadrupole_coupling_size_MHz": 11.3, "highest_NQR_line_MHz": 5.78}, "Te": {"Vzz_1e21_V_per_m2": 4.91, "asymmetry": 0.0}}}, "structure": {"cell": {"a": 3.602, "c": 7.137}, "sites": [["Mn", "1a", 0, 0, 0], ["Ni", "1c", 0.5, 0.5, 0], ["Ni", "4i", 0, 0.5, 0.2444], ["Te", "1d", 0.5, 0.5, 0.5]], "relaxed_in": "r²SCAN", "starting_structure": "a calculated one from the Alexandria database"}, "ground_state": {"method": "r²SCAN", "program": "our DFT code", "energy_above_hull_meV_per_atom": 108, "magnetic_order": "ferromagnetic", "kind_of_order_is_decided_in_this_method": false}, "notes_on_the_results": {"notes": ["By Löwdin's projections, Mn's d orbitals hold 5.66 electrons, and dxy + dx²−y² − (dxz + dyz)/2 − dz² is −0.01, with z along the axis of Vzz. These counts move charge from anions to cations, so they compare only between sites with like neighbours, and to about 0.03 electron. A positive imbalance makes Vzz more positive, but uneven p orbitals, which aren't counted, often outweigh it.", "The gradient at Ni1 and Ni2 is less sure than the known error says. In our repeats of gradients over 0.3 × 10²¹ V/m² that passed our other checks, our DFT code's and VASP's sizes differed by over a quarter at 17 of 48 sites of Ni and 12 of 44 of Ir, against 4% of all others.", "At Ni1, Ni2 and Te, a coarser mesh of k-points may change the gradient by up to a quarter, or by 0.04 × 10²¹ V/m² where it is small.", "The remaining notes are on the crystal's structure and ground state.", "The magnetic order is undecided, since the lowest states are too close to rank with confidence."]}, "run_times": {"this_property": ["Our DFT code, r²SCAN single point with electric field gradients, 2 runs (7 atoms, spin-polarised): 59 s (1,944 k-points) and 2.0 min (4,096 k-points) on 16 vCPUs.", "Our DFT code, r²SCAN single point (7 atoms, 968 k-points, spin-polarised): 1.8 min on 4 vCPUs (AMD EPYC).", "Together these used 54 vCPU-minutes."]}}